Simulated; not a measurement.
{"formula": "MgZr2Mn", "space_group": "P4/mmm", "property": "magnetic moments under pressure", "method": {"name": "r²SCAN, from cells of slightly less and more volume with the shape and atoms relaxed, at 0 K", "program": "dft", "known_error": "In our tests of r²SCAN on three strongly magnetic metals, the net moment's fall with pressure was within 12% of the measured one in two of them, but three times too small in YFe₂, and in 29 crystals whose d ln m/d ln V was 1 or more, another meta-GGA found no magnetic order in half, and typically differed by a factor of two in the rest."}, "notes": ["The remaining notes are on the crystal's structure and ground state.", "r²SCAN can give a metal moments that are too large, or that the real one lacks, and can choose the wrong order."], "caution": "The crystal's structure or ground state is in some doubt; see the notes after the results.", "structure": {"cell": {"a": 3.05, "c": 9.006}, "sites": [["Mg", "1a", 0, 0, 0], ["Zr", "2h", 0.5, 0.5, 0.2831], ["Mn", "1b", 0, 0, 0.5]], "relaxed_in": "r²SCAN", "starting_structure": "a calculated one from the Alexandria database"}, "values": {"log_moment_slope_with_log_volume": 1.0, "hydrostatic_bulk_modulus_GPa": 70.3}, "ground_state": {"method": "r²SCAN", "program": "dft", "energy_above_hull_meV_per_atom": 67, "magnetic_order": "ferromagnetic", "kind_of_order_is_decided_in_this_method": false}, "notes_on_the_results": {"notes": ["With 2% less and more volume (steps of 0.02 in ln V), and the shape and atoms relaxed, in the same magnetic order, the pressure changes by +1.45 and −1.36 GPa, which is a bulk modulus of 70.3 GPa. Each 1% of volume changes a by 0.34% and c by 0.33%.", "The integral of the spin density's size, which is 1.33 μB per atom, changes by −2.08% when squeezed and by +1.93% when stretched, so d ln m/d ln V is 1.00. The net moment changes by +0.028 and −0.022 μB per formula unit.", "The remaining notes are on the crystal's structure and ground state.", "The magnetic order is undecided, since the lowest states are too close to rank with confidence."]}, "run_times": {"this_property": ["r²SCAN relaxation in a fixed cell, 5 runs (4 atoms, 2,420 k-points, spin-polarised): from 14 s (1 step) to 29 s (3 steps) on 16 vCPUs (Intel Xeon), summing to 1.8 min."]}}